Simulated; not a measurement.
{"formula": "NaBa2ReO6", "space_group": "Fm-3m", "property": "dielectric response", "method": {"name": "r²SCAN perturbation theory, at 0 K", "program": "dft"}, "notes": ["The indices and the reflectance, at normal incidence, hold well below the gap and above the vibrations, and the polarisability is by Clausius and Mossotti's relation.", "Tensors have x along a and y in the plane of a and b, and a Born tensor is that of the atom at its site's listed position, with a row for each direction of the field.", "The listed frequencies are harmonic, at Γ and transverse, with each degenerate set given once, and a negative one is imaginary. Stability away from Γ wasn't calculated.", "The values leave out spin–orbit coupling.", "The remaining notes are on the crystal's structure and ground state.", "The gap in r²SCAN is typically 20 to 30% too narrow, by our tests."], "caution": "Some of these results are doubtful; see the notes after them.", "values": {"static_permittivity": null, "electronic_permittivity": 4.07, "ionic_permittivity": null, "refractive_index": 2.02, "principal_refractive_indices": [2.018, 2.018, 2.018], "birefringence": 0.0, "reflectance_below_the_gap": 0.114, "electronic_polarisability_Å3_per_formula_unit": 17.2, "static_permittivity_tensor": null, "electronic_permittivity_tensor": [[4.07, 0, 0], [0, 4.07, 0], [0, 0, 4.07]], "born_charges_e": [{"site": "Na", "mean": 1.42}, {"site": "Ba", "mean": 2.78}, {"site": "Re", "mean": 6.71}, {"site": "O", "mean": -2.28, "tensor": [[-3.36, 0, 0], [0, -1.74, 0], [0, 0, -1.74]]}], "infrared_active_frequencies_cm-1": [97, 266, 312, 659], "permittivity_that_each_adds": null, "other_optical_frequencies_cm-1": [-54, 97, 186, 441, 619, 837], "highest_polar_longitudinal_frequency_cm-1": 749}, "structure": {"cell": {"a": 8.296}, "sites": [["Na", "4a", 0, 0, 0], ["Ba", "8c", 0.25, 0.25, 0.25], ["Re", "4b", 0.5, 0.5, 0.5], ["O", "24e", 0.274, 0, 0]], "relaxed_in": "r²SCAN", "starting_structure": "a measured one from the Crystallography Open Database"}, "ground_state": {"method": "r²SCAN", "program": "dft", "energy_above_hull_meV_per_atom": 0, "magnetic_order": "none"}, "notes_on_the_results": {"notes": ["The static permittivity is too unsure to count as a result. A vibration at Γ is imaginary, at 54i cm⁻¹, so in r²SCAN the crystal would distort, unless zero-point motion or heat holds it. The ions' response holds only at a minimum. Moving the atoms along the vibration at 54i cm⁻¹ would lower the space group to I4/m, R-3 or C2/m, or further, depending on how its components are combined. As calculated, the static permittivity would be 21.5.", "The lowest optical vibration's kinetic energy is 100% O, and the highest one's 100% O.", "The structure's symmetry forbids piezoelectricity."], "on_the_method": {"known_error": "In our tests against measurements, in r²SCAN, electronic permittivities under 5, in transition metals' compounds, were typically 10% off (4 crystals)."}}, "run_times": {"this_property": ["r²SCAN DFPT Γ-point phonons, permittivity and Born charges with their ground state (10 atoms, 5×5×5 k-mesh, further k-points of its own for the field's response): 21 s on 16 vCPUs (Intel Xeon)."]}}